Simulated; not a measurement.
{"formula": "SrMg2CrN4", "space_group": "Pmn2_1", "property": "lattice thermal conductivity", "of": {"temperature_K": 600}, "method": {"name": "the phonons' Boltzmann equation with three-phonon, four-phonon and isotope scattering, and wave-like tunnelling between branches, on forces from r²SCAN", "program": "The DFT code, phono3py 4.13 and FourPhonon 1.3, with our own scripts for the force constants", "known_error": "In our test of r²SCAN near 300 K on 44 crystals that are bonded in three dimensions, it lay typically 13% above single crystals' measured values and 50% above polycrystals', and one in ten was off by a factor of 2."}, "notes": ["The crystal is taken as perfectly ordered, and any mixing of its elements on one kind of site, as in a solid solution, would usually lower the conductivity, and greatly if their masses differ widely.", "The conductivity is a mean over directions, for the perfect lattice as it is at 0 K, whether or not that survives to this temperature.", "The force constants were fitted to the forces in 86 randomly displaced supercells, with Born charges found by perturbation theory with r²SCAN.", "The strongest bonds set the cubic forces' share, which says little of a loosely held atom.", "The carriers' medians are weighted by the heat that each mode carries, and that of the free path needn't be the product of the other two. These medians follow whichever modes still carry the heat, so more scattering can raise them.", "Branches are counted from the lowest at each wavevector.", "The phonons' mesh has 441 wavevectors, and a listed mode's share of the heat is that of all its equivalent wavevectors together. The modes nearest Γ also stand for the longer waves that the mesh misses, so their shares, and those of the lowest frequencies, depend on the mesh.", "Tunnelling between branches is in the conductivity, and is left out of the shares of the heat and of the medians.", "An element's sites are numbered in the order in which the structure lists them.", "Wavevectors q are in the reciprocal axes of the conventional cell.", "The remaining notes are on the crystal's structure and ground state.", "The gap in r²SCAN is typically 20 to 30% too narrow, by our tests."], "caution": "Some of these results are doubtful; see the notes after them.", "structure": {"cell": {"a": 7.235, "b": 5.597, "c": 5.391}, "sites": [["Sr", "2a", 0, 0.1592, 0], ["Mg", "4b", 0.2433, 0.333, 0.4862], ["Cr", "2a", 0, 0.8011, 0.4772], ["N", "2a", 0, 0.1175, 0.512], ["N", "2a", 0, 0.739, 0.1604], ["N", "4b", 0.1924, 0.6755, 0.6116]], "relaxed_in": "r²SCAN", "starting_structure": "a calculated one from the Alexandria database"}, "values": {"conductivity_W_per_m_K": 3.5, "conductivity_by_axis_W_per_m_K": {"a": 4.5, "b": 2.5, "c": 3.5}, "isotopically_pure_conductivity_W_per_m_K": 3.5, "conductivity_in_100_nm_grains_W_per_m_K": 2.7, "conductivity_by_axis_within_one_100_nm_grain_W_per_m_K": {"a": 3.3, "b": 2.0, "c": 2.7}, "frequency_below_which_heat_is_carried_in_100_nm_grains_cm-1": {"50%": 71, "90%": 273}, "percent_of_heat_by_the_lowest_three_branches_in_100_nm_grains": 64, "lattice_thermal_diffusivity_mm2_per_s": 1.3, "isochoric_heat_capacity_MJ_per_m3_K": 2.76, "heat_carriers": {"median_free_path_nm": 23, "median_speed_km_per_s": 3.2, "median_lifetime_ps": 6.5, "percent_of_heat_capacity_that_carries_half_the_heat": 0.5}, "frequency_below_which_heat_is_carried_cm-1": {"50%": 59, "90%": 241}, "percent_of_heat_by_frequency_cm-1": {"0 to 50": 38, "50 to 100": 36, "100 to 150": 5, "150 to 200": 6, "200 to 250": 6, "250 to 300": 3, "300 to 350": 1, "over 350": 4}, "percent_of_heat_by_branch": {"1": 24, "2": 27, "3": 21, "4": 3, "5": 3, "6": 1, "7 to 48": 21}, "modes_that_carry_the_most_heat": [{"branch": 2, "at": "q = (1/7, 0, 0)", "equivalent_wavevectors": 2, "frequency_cm-1": 29, "speed_km_per_s": 4.3, "lifetime_ps": 71, "percent_of_heat": 6.0}, {"branch": 2, "at": "q = (0, 0, 1/9)", "equivalent_wavevectors": 2, "frequency_cm-1": 27, "speed_km_per_s": 3.8, "lifetime_ps": 50, "percent_of_heat": 3.5}, {"branch": 3, "at": "q = (0, 0, 1/9)", "equivalent_wavevectors": 2, "frequency_cm-1": 54, "speed_km_per_s": 7.5, "lifetime_ps": 12, "percent_of_heat": 3.3}, {"branch": 3, "at": "q = (1/7, 0, 1/9)", "equivalent_wavevectors": 4, "frequency_cm-1": 70, "speed_km_per_s": 6.9, "lifetime_ps": 7.9, "percent_of_heat": 3.1}, {"branch": 1, "at": "q = (1/7, 0, 0)", "equivalent_wavevectors": 2, "frequency_cm-1": 26, "speed_km_per_s": 4.0, "lifetime_ps": 40, "percent_of_heat": 2.8}, {"branch": 3, "at": "q = (1/7, 0, 0)", "equivalent_wavevectors": 2, "frequency_cm-1": 44, "speed_km_per_s": 6.3, "lifetime_ps": 14, "percent_of_heat": 2.6}, {"branch": 2, "at": "q = (1/7, 1/7, 0)", "equivalent_wavevectors": 4, "frequency_cm-1": 39, "speed_km_per_s": 3.5, "lifetime_ps": 19, "percent_of_heat": 2.3}, {"branch": 1, "at": "q = (1/7, 1/7, 1/9)", "equivalent_wavevectors": 8, "frequency_cm-1": 33, "speed_km_per_s": 3.3, "lifetime_ps": 12, "percent_of_heat": 2.1}], "heat_capacity_weighted_anharmonic_linewidth_percent_of_frequency": 3.4, "cubic_forces_at_classical_thermal_displacements_percent_of_harmonic": 21, "four_phonon_percent_of_heat_carrying_phonons_scattering": 8, "tunnelling_percent_of_conductivity": 14}, "ground_state": {"method": "r²SCAN", "program": "dft", "energy_above_hull_meV_per_atom": 43, "magnetic_order": "none"}, "notes_on_the_results": {"notes": ["The conductivity would be 8% higher without four-phonon scattering, and 1% lower in the relaxation-time approximation.", "Our own correction for the longest sound waves, which phono3py's mesh samples poorly, gives 14% of the conductivity.", "The grains' walls are taken to scatter every phonon. The conductivity in grains includes 0.48 W/(m K) of tunnelling, which was calculated again with the walls' scattering added to the modes' widths. The values by axis within one grain include tunnelling.", "Tunnelling isn't calculated again for the mean values without four-phonon scattering and with one isotope of each element, but is held at 0.47 W/(m K).", "By the fitted force constants, the lowest optical mode at Γ is 91 cm⁻¹, moving the atoms mostly along a, with 72% of its kinetic energy on Sr and 19% on N (19% on N3); and the lowest mode of the waves that double the cell, at q = (0, 1/2, 0), is 11 cm⁻¹, with 55% of its kinetic energy on Sr, 25% on N (17% on N3) and 19% on Mg. Under 40 cm⁻¹ the fit can be off by tens of cm⁻¹, and can hide a weak instability. A mode can be low because its atoms are heavy, so these shares needn't show which atom is held most loosely.", "In its harmonic spectrum, by frozen waves, a mode at Γ or on the zone's boundary is too soft, beside the calculation's noise, to be sure of its frequency or that it's real."]}, "run_times": {"this_property": ["Drawing of randomly displaced supercells: 2 s on 4 vCPUs (AMD EPYC).", "r²SCAN single point, 90 runs: from 8 s (48 atoms, 12 k-points) to 33 s (80 atoms, 12 k-points) on 16 vCPUs, summing to 21 min.", "r²SCAN DFPT permittivity and Born charges with their ground state (16 atoms, 72 k-points, further k-points of its own for the field's response): 22 s on 16 vCPUs (AMD EPYC).", "phono3py and FourPhonon, phonon Boltzmann transport with three-phonon scattering and randomly sampled four-phonon processes, after a fit of force constants to given forces (16 atoms, 441 three-phonon q-points): 3.1 min on 16 vCPUs (Intel Xeon).", "Together these used 6.5 vCPU-hours."]}}